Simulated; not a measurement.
{"formula": "SrSnO2", "space_group": "Pmmn", "property": "relaxed structure and formation energy", "method": {"name": "r²SCAN+rVV10", "program": "dft", "known_error": "On layered crystals in our tests, it missed measured formation enthalpies by 0.08 eV per atom and volumes by 1.9% on average. Its competing phases and elements may have used one too. Put on one zero, their energies agreed within 0.13 meV per atom in nine of ten, but about one magnetic run in fifty ended in another state."}, "notes": ["A learned potential took the relaxation's first steps, and DFT finished it. No distortion of lower symmetry was looked for, except any that an order of spins or orbitals brings, so the crystal may be unstable against one.", "The values with spin–orbit coupling rest on a further run, with no atom moved. All the others leave it out.", "The hull is built from a list of measured and predicted phases of these elements, in the same method. Most of those were relaxed by a learned potential and then loosely by DFT, which in a few left the potential's cell as it was.", "Our list of phases has no other structure of this formula, so none was compared.", "The gap in r²SCAN+rVV10 is typically 20 to 30% too narrow, by our tests."], "caution": "Some of these results are doubtful; see the notes after them.", "values": {"formation_energy_eV_per_atom": -2.19, "energy_above_hull_meV_per_atom": 187, "cohesive_energy_eV_per_atom": 4.97, "band_gap_eV": 1.33, "gap_is_direct": false, "least_direct_gap_eV": 1.39, "density_g_per_cm3": 4.82, "volume_Å3_per_atom": 20.51, "magnetic_order": "none", "formation_energy_with_spin_orbit_eV_per_atom": -2.187, "band_gap_with_spin_orbit_eV": 1.33, "least_direct_gap_with_spin_orbit_eV": 1.39, "dimensions_of_bonding": 2, "is_polar": false, "nearest_neighbours_Å": {"Sn–O": 1.97, "Sr–O": 2.5}, "neighbours": {"Sr": "6 O (4 at 2.50 and 2 at 2.58 Å) [distorted SrO₆ trigonal prism]", "Sn": "2 O at 1.97 Å (94° apart)", "O": "1 Sn at 1.97 Å and 3 Sr (2 at 2.50 and 1 at 2.58 Å)"}, "shortest_distances_of_other_pairs_Å": {"Sr–Sn": 3.48, "Sr–Sr": 3.69, "Sn–Sn": 3.69}, "lowest_mixture_of_other_formulas": [{"formula": "Sr2SnO4", "space_group": "P4_2/ncm", "share_of_atoms": 0.875, "formation_energy_eV_per_atom": -2.717, "structure_is_from": "the Materials Project"}, {"formula": "Sn", "share_of_atoms": 0.125}], "energy_above_that_mixture_meV_per_atom": 187}, "structure": {"origin_choice": 2, "cell": {"a": 3.695, "b": 6.104, "c": 7.275}, "sites": [["Sr", "2a", 0.25, 0.25, 0.1135], ["Sn", "2a", 0.25, 0.25, 0.6348], ["O", "4e", 0.25, 0.0142, 0.8195]], "relaxed_in": "r²SCAN+rVV10", "before_relaxation": {"source": "a calculated one from the Alexandria database", "space_group": "Pmmn", "origin_choice": 2, "cell": {"a": 3.764, "b": 6.172, "c": 7.583}, "sites": [["Sr", "2a", 0.25, 0.25, 0.11], ["Sn", "2a", 0.25, 0.25, 0.6454], ["O", "4e", 0.25, 0.0125, 0.8245]]}}, "notes_on_the_results": {"notes": ["In a separate calculation of its elastic constants at 0 K, a strain lowered the structure's energy, so it came out mechanically unstable. These values are for it undistorted.", "The strongest bonds, judged by their lengths, form layers, and the shortest contact between those is Sr–Sn at 3.79 Å.", "The formation energy is relative to fcc Sr (ferromagnetic in r²SCAN+rVV10, unlike the real metal; the moments lower it by about 8 meV per atom), grey Sn and O₂ molecules.", "No moments survive from a start with parallel spins.", "The band gap is indirect, from a point near k = (0.43, 0.02, 0) to the zone-boundary point k = (0.5, 0.5, 0.5). The least direct gap lies at a point near k = (0.44, 0.02, 0). Here k is in the reciprocal axes of the conventional cell."]}, "run_times": {"relaxation_and_ground_state": ["The learned potential PET-MAD, first guess at the structure, which DFT may not use (8 atoms): 13 s on 4 vCPUs (Intel Xeon).", "r²SCAN+rVV10 single point, 2 runs (8 atoms): 8 s (48 k-points, spin-polarised) and 8 s (54 k-points) on 4 vCPUs.", "r²SCAN+rVV10 relaxation (8 atoms, 48 k-points, 7 steps): 11 s on 4 vCPUs (AMD EPYC).", "r²SCAN+rVV10 relaxation (8 atoms, 240 k-points, 5 steps): 6 s on 16 vCPUs (AMD EPYC).", "r²SCAN+rVV10 single point with band energies, 4 runs (8 atoms, 60 k-points): from 6 s (bands at 37 k-points) to 17 s (bands at 89 k-points) on 4 vCPUs, summing to 37 s.", "r²SCAN+rVV10+SOC single point with band energies (8 atoms, 54 k-points, bands at 14 k-points): 5 s on 16 vCPUs (AMD EPYC).", "Together these used 8.1 vCPU-minutes."]}}